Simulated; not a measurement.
{"series": "added X (1.3 per nm², or 1/12 for each (1×1) cell of the unreconstructed face), on bare Ru(0001)", "what_changes": "the halogen X", "about": "These values are gathered from the members' own records, and the series may have further members that aren't given here. A pair of members is compared in the methods that have both. The methods disagree on it if two put it in opposite orders, each by more than any stated margin, and it's otherwise too close to tell if one is within that margin. Signs are counted likewise. A percentage is null where the mean size is within the margin. Agreement between methods doesn't show that they're right.", "quantities": [{"quantity": "the mean energy of 1/2 X₂(g) → X(surface), in eV", "methods_and_checks": ["r²SCAN+rVV10, on the lowest structures that a search on learned potentials and DFT's relaxations found. A mean or a change counts from the starting surface. RPBE and rev-vdW-DF2 are single points on the r²SCAN+rVV10 structures and lattice, and of those only rev-vdW-DF2 has dispersion. The cell keeps the untreated lattice, so a modified layer can be strained. Energies have no zero-point, thermal or spin–orbit terms, and none is a barrier. Against measurements, r²SCAN+rVV10 overbound atoms on metals by a mean 12% of their bonds (28% for halogens), where RPBE erred by 5%, and its shifts of levels were off by 38%. Both missed our marks."], "members": [{"member": "F", "note": "The added atoms lie on the surface, and break none of its back bonds.", "r²SCAN+rVV10": -3.35, "RPBE": -2.74, "rev-vdW-DF2": -3.1}, {"member": "Cl", "note": "The added atoms lie on the surface, and break none of its back bonds.", "r²SCAN+rVV10": -2.82, "RPBE": -2.04, "rev-vdW-DF2": -2.55}, {"member": "Br", "note": "The added atoms lie on the surface, and break none of its back bonds.", "r²SCAN+rVV10": -2.75, "RPBE": -1.94, "rev-vdW-DF2": -2.47}, {"member": "I", "note": "The added atoms lie on the surface, and break none of its back bonds.", "r²SCAN+rVV10": -2.75, "RPBE": -1.87, "rev-vdW-DF2": -2.48}], "agreement": {"margin": 0.03, "all methods": {"on_each_member's_sign": {"agree": 4, "disagree": 0}, "on_each_pair's_order": {"agree": 5, "disagree": 0, "too_close_to_tell": 1}}, "RPBE against r²SCAN+rVV10": {"on_each_member's_sign": {"agree": 4, "disagree": 0}, "on_each_pair's_order": {"agree": 5, "disagree": 0, "too_close_to_tell": 1}, "mean_difference": 0.77, "mean_absolute_difference_as_percent_of_the_mean_size": 26.4, "mean_absolute_difference_in_changes_between_members_as_percent_of_their_mean_size": 44.9}, "rev-vdW-DF2 against r²SCAN+rVV10": {"on_each_member's_sign": {"agree": 4, "disagree": 0}, "on_each_pair's_order": {"agree": 5, "disagree": 0, "too_close_to_tell": 1}, "mean_difference": 0.267, "mean_absolute_difference_as_percent_of_the_mean_size": 9.2, "mean_absolute_difference_in_changes_between_members_as_percent_of_their_mean_size": 4.8}}}, {"quantity": "the change of the work function, in eV", "methods_and_checks": ["r²SCAN+rVV10, on the lowest structures that a search on learned potentials and DFT's relaxations found. A mean or a change counts from the starting surface. RPBE and rev-vdW-DF2 are single points on the r²SCAN+rVV10 structures and lattice, and of those only rev-vdW-DF2 has dispersion. The cell keeps the untreated lattice, so a modified layer can be strained. Energies have no zero-point, thermal or spin–orbit terms, and none is a barrier. Against measurements, r²SCAN+rVV10 overbound atoms on metals by a mean 12% of their bonds (28% for halogens), where RPBE erred by 5%, and its shifts of levels were off by 38%. Both missed our marks."], "members": [{"member": "F", "r²SCAN+rVV10": 0.18, "RPBE": 0.17, "rev-vdW-DF2": 0.17}, {"member": "Cl", "r²SCAN+rVV10": -0.05, "RPBE": -0.04, "rev-vdW-DF2": -0.07}, {"member": "Br", "r²SCAN+rVV10": -0.17, "RPBE": -0.16, "rev-vdW-DF2": -0.2}, {"member": "I", "r²SCAN+rVV10": -0.38, "RPBE": -0.36, "rev-vdW-DF2": -0.42}], "agreement": {"margin": 0.03, "all methods": {"on_each_member's_sign": {"agree": 4, "disagree": 0}, "on_each_pair's_order": {"agree": 6, "disagree": 0}}, "RPBE against r²SCAN+rVV10": {"on_each_member's_sign": {"agree": 4, "disagree": 0}, "on_each_pair's_order": {"agree": 6, "disagree": 0}, "mean_difference": 0.0075, "mean_absolute_difference_as_percent_of_the_mean_size": 6.4, "mean_absolute_difference_in_changes_between_members_as_percent_of_their_mean_size": 5.0}, "rev-vdW-DF2 against r²SCAN+rVV10": {"on_each_member's_sign": {"agree": 4, "disagree": 0}, "on_each_pair's_order": {"agree": 6, "disagree": 0}, "mean_difference": -0.025, "mean_absolute_difference_as_percent_of_the_mean_size": 12.8, "mean_absolute_difference_in_changes_between_members_as_percent_of_their_mean_size": 5.6}}}, {"quantity": "the energy to take off Ru(g), in eV", "methods_and_checks": ["r²SCAN+rVV10. Each value is one local removal from the lowest structure that a search found, with ligands from within 5 Å. What stays behind was only relaxed, so a value is an upper bound, and can jump by several eV between members with the atom that was within reach and how well its hole heals. All the methods share those structures, so their agreement doesn't make such a jump a trend in etching. None has been checked against a measurement. RPBE and rev-vdW-DF2 are single points on the r²SCAN+rVV10 structures and lattice, and of those only rev-vdW-DF2 has dispersion. The cell keeps the untreated lattice, so a modified layer can be strained. Energies have no zero-point, thermal or spin–orbit terms, and none is a barrier."], "members": [{"member": "F", "note": "Bonds cut: 9 Ru–Ru and 1 Ru–F. With the rest in its lowest known form it would be 7.98 eV in r²SCAN+rVV10.", "r²SCAN+rVV10": 8.1, "RPBE": 7.11, "rev-vdW-DF2": 8.48}, {"member": "Cl", "note": "Bonds cut: 9 Ru–Ru and 1 Ru–Cl.", "r²SCAN+rVV10": 8.32, "RPBE": 7.31, "rev-vdW-DF2": 8.7}, {"member": "Br", "note": "Bonds cut: 9 Ru–Ru and 1 Ru–Br.", "r²SCAN+rVV10": 8.36, "RPBE": 7.37, "rev-vdW-DF2": 8.74}, {"member": "I", "note": "Bonds cut: 9 Ru–Ru and 1 Ru–I.", "r²SCAN+rVV10": 8.23, "RPBE": 7.34, "rev-vdW-DF2": 8.62}], "agreement": {"margin": 0.03, "all methods": {"on_each_member's_sign": {"agree": 4, "disagree": 0}, "on_each_pair's_order": {"agree": 4, "disagree": 0, "too_close_to_tell": 2}}, "RPBE against r²SCAN+rVV10": {"on_each_member's_sign": {"agree": 4, "disagree": 0}, "on_each_pair's_order": {"agree": 4, "disagree": 0, "too_close_to_tell": 2}, "mean_difference": -0.97, "mean_absolute_difference_as_percent_of_the_mean_size": 11.8, "mean_absolute_difference_in_changes_between_members_as_percent_of_their_mean_size": 41.4}, "rev-vdW-DF2 against r²SCAN+rVV10": {"on_each_member's_sign": {"agree": 4, "disagree": 0}, "on_each_pair's_order": {"agree": 6, "disagree": 0}, "mean_difference": 0.382, "mean_absolute_difference_as_percent_of_the_mean_size": 4.6, "mean_absolute_difference_in_changes_between_members_as_percent_of_their_mean_size": 3.4}}}]}